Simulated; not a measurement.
{"formula": "Nb9O21(PO4)", "space_group": "I-4", "property": "point defect", "of": {"defect": "Mo on Nb's site", "site": ["Nb", "8g", 0.1093, 0.2181, -0.0068]}, "method": {"name": "r²SCAN supercell at one k-point, searched from several starting structures in PBEsol, relaxed in VASP, given its energies by single points in our DFT code, corrected for its size, and set against HSE06's band edges", "program": "VASP 6.6.1 for the supercells' structures, with our DFT code for their energies, our DFT code for the band edges and the permittivity, and pydefect 0.10.1 for the correction", "known_error": "Twenty donors' levels were 0.15 eV from measured ones on average, but the seven deeper than 0.1 eV were 0.4 off and the worst 1.4; formation energies were 0.5 eV off for Schottky and Frenkel pairs, nearly all in halides, and a like calculation of neutral oxygen vacancies was 0.8 eV off. All those tests but the oxygen vacancies' had VASP's energies for the supercells, and not our DFT code's. The cells weren't relaxed again in our DFT code, which would usually change the energies only slightly. A capture's relaxation and emission peak are more sensitive to that."}, "notes": ["Only the nearest neighbours are listed, so longer bonds may be left out. In such a compound of Nb, HSE06's gap may be too wide as well as too narrow, and the levels' depths err with it. The edges' error also passes into the formation energies of charged states, and of those with a shallow or localised carrier.", "The remaining notes are on the crystal's structure and ground state.", "The gap in r²SCAN is typically 20 to 30% too narrow, by our tests."], "caution": "Some of these results are doubtful; see the notes after them.", "structure": {"cell": {"a": 15.671, "c": 3.823}, "sites": [["Nb", "2a", 0, 0, 0], ["Nb", "8g", 0.1093, 0.2181, -0.0068], ["Nb", "8g", 0.1131, 0.6709, -0.0036], ["P", "2c", 0, 0.5, 0.25], ["O", "2b", 0, 0, 0.5], ["O", "8g", 0.0106, 0.7198, -0.0097], ["O", "8g", 0.0508, 0.4352, 0.469], ["O", "8g", 0.053, 0.116, -0.0023], ["O", "8g", 0.1128, 0.252, 0.4912], ["O", "8g", 0.1554, 0.3553, -0.0095], ["O", "8g", 0.1753, 0.7799, 0.0175]], "relaxed_in": "r²SCAN", "starting_structure": "a measured one from the Crystallography Open Database"}, "values": {"host_band_gap_eV": 3.69, "stable_charges": [1, 0], "further_charges_may_be_stable": true, "transition_levels": [{"charges": "+1/0", "above_valence_band_eV": 2.82, "below_conduction_band_eV": 0.87, "kind": "electron localised at the defect"}], "formation_energy_with_fermi_level_at_valence_band_top_eV": {"+1": -2.67, "0": 0.15}, "formation_energy_with_fermi_level_in_mid_gap_eV": -0.83, "growth_for_these_energies": {"favours_the_defect": "most", "chemical_potentials_from_elements_at_0_K_eV": {"Mo": -2.08, "Nb": -4.83}, "in_equilibrium_with": ["solid NbO(PO₄) from the Materials Project", "solid Mo₄O₁₁ from OQMD", "solid MoO₂ from the Materials Project"]}, "unpaired_electrons": {"+1": 0, "0": 1}, "capture_of_a_carrier": {"charge_before": 0, "captures": "hole", "zero_phonon_line_eV": 2.82, "relaxation_energy_eV": 0.82, "mean_phonon_energy_meV": 87, "huang_rhys_factor": 9.4, "classical_barrier_to_nonradiative_capture_eV": 1.22, "emission_peak_if_radiative_eV": 2.0, "emission_width_at_300_K_eV": 0.65}}, "ground_state": {"method": "r²SCAN", "program": "our DFT code", "energy_above_hull_meV_per_atom": 0, "magnetic_order": "none"}, "notes_on_the_results": {"notes": ["By its imaginary polar vibration the perfect crystal would distort at 0 K, and these numbers are for the undistorted form.", "Charges from +1 to −1 were calculated, in a supercell of 105 atoms whose images lie 11.5 Å apart. There, at one mean-value k-point, away from Γ, VASP relaxed 13 defect structures with PBEsol, and then, with r²SCAN, the best at each charge that the defect held. A relaxation stops, often at its first step in the second functional, once it is predicted to gain under 4 meV more in the first or 8 meV in the second, and that gain is counted. One that runs out of steps may have up to 50 meV left. The size correction (after Kumagai and Oba) uses a static permittivity taken as 49 to over 200 by axis. In our DFT code's perturbation theory with r²SCAN a polar vibration is imaginary, at 150i cm⁻¹, so the crystal has no static permittivity of its own, and that vibration is taken as real and very soft. Of three sites it is on the one that is lowest at a charge of +1, by 0.01 and 0.14 eV in PBEsol. Its other charges were started only there, and on another site its levels may differ.", "Aligned by the mean electrostatic potential, HSE06's valence-band top lies 0.72 eV below r²SCAN's, and its conduction-band bottom 0.31 eV above r²SCAN's, whose gap is 2.65 eV with the supercell's settings. Unless it is said below, a deep level stays put while those edges move, so its depth changes by that edge's shift.", "The formation energies and levels are from single points in our DFT code with r²SCAN, at the same k-point, on the structures that VASP relaxed: the perfect cell's and the defect's at charges of +1, 0 and −1, and also as the trapped electron distorts it. The elements' energies are our DFT code's too, as the chemical potentials are. The structures, the spins, the orbitals that decide which states count and the relaxation that follows a capture are VASP's. So are r²SCAN's own gap and band edges above, and the energy by which the perfect crystal traps a carrier, which therefore compares only roughly with the energies here.", "At the level (+1/0) the electron is localised on a single Mo (one with 6 O neighbours). Its energy is taken from the orbital that it fills, in the distorted cell with that orbital empty, since r²SCAN would spread it out, and moves with the conduction-band bottom from r²SCAN to HSE06. It isn't known whether the defect can turn negative, since no starting structure put a second electron into the first one's distortion.", "At a charge of +1, it has 5 O at 1.72 to 2.09 Å, where Nb had 5 O at 1.83 to 2.12 Å. At a charge of 0 the defect has the localised electron. 58% of its orbital is on one Mo, with 8% on one Nb nearby. The Mo's 6 bonds to O, of 1.72 to 2.23 Å, change by between −0.05 and +0.11 Å. Farther out, one Nb at 3.86 Å moves most, by 0.15 Å.", "At a charge of 0 the defect can capture a hole from the valence-band top, which frees 2.82 eV. The atoms then move, by 2.1 amu^½ Å in mass-weighted distance, and give 0.82 eV to phonons, so the emission peaks at 2.00 eV. Of that relaxation, 0.33 eV is the correction for the cell's size, mostly for the ions' polarisation beyond it. The motion and its forces are only those within the cell. By the forces that set off that motion, the phonons' mean energy is 87 meV, and so the Huang–Rhys factor is 9.4. That makes the band 0.63 eV wide at half its height in the cold, and 0.65 eV at 300 K. The two states' parabolas cross 1.2 eV up, which is the classical barrier to capture without light. Any error in HSE06's gap passes into these energies. Stiff modes rule the phonons' mean energy, so the Huang–Rhys factor is a lower bound. This isn't the light of a transition within Mo's own d or f shells, which wasn't calculated. The hole is taken from its band's edge, though by this method it first traps itself in this crystal, by 0.69 eV, which would lower the zero-phonon line by as much. In our tests in GaN, this method's emission peaks were 0.15 to 0.9 eV too low.", "Where Mo has a partly filled d or f shell, its levels are less sure, since r²SCAN misplaces such a shell. At a charge of −1 the extra electrons spread widely from each of the search's usual starting structures that settled in PBEsol, whose conduction band lies too low. A DX centre isn't ruled out.", "These further numbers aren't settled. A state at a charge of −1 isn't counted, since this method can't put a further, loosely held electron on the same footing as the trapped first one. If it is counted, then by r²SCAN's own states, at +1, 0 and −1, without the trapped one, (0/−1) lies 0.23 eV below the conduction-band bottom. A carrier in a wide orbital is counted from its band edge there, and moves with it from r²SCAN to HSE06. The energy of so spread an electron depends on the cell. At its one k-point, the perfect crystal's lowest empty level lies 0.08 eV above the conduction-band bottom.", "O₂ is taken as no richer than at 1000 K and 1 bar, and all else is at 0 K. With the Fermi level less than 2.67 eV above the valence-band top its energy is below zero, so it would form until it had pushed the Fermi level back.", "Another form of this crystal is 1 meV per atom lower, so this one may be unstable to a distortion that this supercell can't hold."]}, "run_times": {"this_property": ["Our DFT code, r²SCAN single point (35 atoms, 24 k-points): 21 s on 4 vCPUs (AMD EPYC).", "Our DFT code, HSE06 single point with band energies (35 atoms, 24 k-points, bands at 4 k-points): 5.2 min on 16 vCPUs (AMD EPYC).", "Our DFT code, r²SCAN single point with band energies (35 atoms, 40 k-points, bands at 4 k-points): 15 s on 16 vCPUs (AMD EPYC).", "Our DFT code, r²SCAN DFPT Γ-point phonons, permittivity and Born charges with their ground state (35 atoms, 40 k-points, further k-points of its own for the field's response): 3.6 min on 16 vCPUs (AMD EPYC).", "pydefect, finite-size charge corrections, 20 runs: 2 to 7 s each on 4 vCPUs, summing to 77 s.", "Our DFT code, r²SCAN single point, 5 runs (105 atoms, 1 k-point): from 48 s (charged cell) to 1.9 min (spin-polarised, charged cell) on 4 vCPUs (Intel Xeon), summing to 6.7 min.", "Our DFT code, r²SCAN single point with band energies (35 atoms, 40 k-points, bands at 13 k-points): 67 s on 4 vCPUs (Intel Xeon).", "Its runs, timed or not, include those on the perfect crystal, and any on an element, but not those behind its hull of competing phases."]}}